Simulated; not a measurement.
{"formula": "ZrNb3V8", "space_group": "P3m1", "property": "plasma frequency and Fermi velocity", "method": {"name": "r²SCAN", "program": "The DFT code and BoltzTraP2 26.3.1", "known_error": "In our tests on 28 metals, its plasma frequencies missed the measured ones by 13% in the median and were mostly too high, most of all in the magnets Fe and FeSn, at 1.7 and 2.6 times the measured."}, "notes": ["BoltzTraP2 interpolated the bands from 991 irreducible k-points. The sums over the Fermi surface are at 300 K, without spin–orbit coupling. The plasma frequency is Drude's, unscreened. All electrons are taken to have one mean free path λ, which isn't calculated. Correlations that make electrons heavier are left out."], "structure": {"cell": {"a": 5.115, "c": 8.152}, "sites": [["Zr", "1a", 0, 0, 0], ["Nb", "1a", 0, 0, 0.3797], ["Nb", "1b", "1/3", "2/3", 0.4998], ["Nb", "1b", "1/3", "2/3", 0.8717], ["V", "1c", "2/3", "1/3", 0.438], ["V", "1c", "2/3", "1/3", 0.9368], ["V", "3d", 0.4971, 0.5029, 0.192], ["V", "3d", 0.8355, 0.1645, 0.6827]], "relaxed_in": "r²SCAN", "starting_structure": "a calculated one from the Open Quantum Materials Database"}, "values": {"plasma_frequency_eV": 2.57, "rms_fermi_velocity_1e5_m_per_s": 1.71, "resistivity_times_mean_free_path_1e-16_ohm_m2": 14.1, "lowest_plasma_frequency_eV": 2.52, "highest_plasma_frequency_eV": 2.59, "resistivity_times_mean_free_path_along_best_axis_1e-16_ohm_m2": 13.5, "resistivity_times_mean_free_path_along_worst_axis_1e-16_ohm_m2": 15.6}, "ground_state": {"method": "r²SCAN", "program": "dft", "energy_above_hull_meV_per_atom": 23, "magnetic_order": "none"}, "notes_on_the_results": {"notes": ["The plasma frequency is 2.59 eV in the ab plane and 2.52 along c, with a root mean square of 2.57. On their own k-mesh, these sums have 1.33 states per eV and atom at the Fermi level.", "The resistivity times λ is 13.5 × 10⁻¹⁶ Ω m² in the ab plane and 15.6 along c, with a harmonic mean of 14.1."]}, "run_times": {"this_property": ["r²SCAN single point with band energies (12 atoms, 288 k-points, bands at 54 k-points): 24 s on 4 vCPUs (AMD EPYC).", "r²SCAN single point with band energies, 6 runs (12 atoms, 288 k-points): from 19 s (bands at 147 k-points) to 54 s (bands at 991 k-points) on 16 vCPUs (AMD EPYC), summing to 3.5 min.", "BoltzTraP2, band interpolation and Boltzmann transport, 4 runs (12 atoms): from 6 s (10 bands, 54 irreducible k-points) to 14 s (10 bands, 991 irreducible k-points) on 4 vCPUs (AMD EPYC), summing to 32 s.", "Together these used 60 vCPU-minutes."]}}